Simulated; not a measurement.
{"material": "amorphous Si₆₃Y₃₇ oxide", "nominal_atomic_percent": {"O": 64.48, "Si": 22.38, "Y": 13.14}, "how_its_cells_were_made": "The learned potential PET-MAD-S 1.6 cooled 6 melts of about 101 atoms (starting temperature 3700 to 4200 K) at 80 to 93 K/ps, with its pressure corrected to DFT's, to 45% of their starting temperature, and then to 300 K in a few ps. VASP, in r²SCAN+rVV10 without spin, then relaxed each glass's atoms and volume at 0 K. Springs kept the hot anions from pairing. So fast a quench leaves more disorder than a real glass has, and the composition may really crystallise or unmix.", "cell": "Number 4 of 6. One cell's values scatter about the glass's.", "atoms_in_the_cell": {"O": 62, "Si": 22, "Y": 12}, "structure": {"method": "A learned potential's quench, last relaxed in r²SCAN+rVV10 by our DFT code.", "cubic_cell_side_angstrom": 11.037, "positions_angstrom": {"O": [[0.09, 9.49, 8.55], [3.35, 9.92, 8.24], [5.08, 2.07, 5.7], [10.54, 1.53, 1.39], [3.94, 10.59, 5.6], [5.65, 8.07, 9.23], [3.75, 10.69, 0.75], [2.06, 1.72, 0.88], [7.44, 6.31, 10.2], [5.08, 1.63, 9.3], [6.48, 10.83, 2.32], [4.7, 7.41, 0.91], [4.59, 2.13, 0.89], [3.87, 3.57, 7.21], [5.66, 10.63, 7.78], [6.33, 6.24, 7.67], [6.06, 4.01, 3.59], [9.47, 10.17, 10.55], [3.67, 5.81, 8.51], [2.64, 5.83, 0.42], [7.77, 9.69, 4.42], [7.5, 8.5, 7.12], [9.87, 3.39, 3.43], [8.13, 8.98, 1.85], [6.76, 6.17, 1.98], [5.84, 8.36, 3.15], [1.57, 10.49, 2.59], [8.5, 2.36, 10.22], [1.12, 5.42, 5.85], [10.4, 7.38, 6.76], [0.15, 1.37, 4.17], [1.55, 8.84, 6.44], [6.8, 3.86, 6.77], [2.18, 8.09, 1.73], [6.77, 10.99, 10.09], [5.18, 5.6, 5.51], [9.12, 7.0, 3.32], [4.37, 6.08, 3.1], [3.84, 3.78, 9.89], [3.06, 8.09, 10.19], [7.35, 2.33, 1.55], [8.49, 4.54, 0.83], [7.77, 5.85, 5.33], [9.59, 6.93, 0.7], [2.25, 2.09, 5.71], [7.17, 1.56, 7.65], [0.3, 3.27, 10.68], [0.95, 9.64, 0.05], [0.33, 0.83, 9.94], [0.96, 6.51, 8.38], [1.59, 3.95, 8.54], [3.59, 3.87, 4.48], [10.2, 4.66, 7.18], [10.71, 8.78, 2.2], [3.71, 1.17, 3.05], [7.41, 1.83, 5.04], [10.09, 9.73, 6.04], [8.95, 0.79, 3.1], [4.84, 8.37, 6.82], [6.24, 3.72, 10.63], [10.12, 1.98, 6.74], [9.83, 5.21, 9.77]], "Si": [[7.7, 3.22, 0.27], [10.17, 1.84, 2.96], [3.04, 7.35, 0.59], [6.19, 7.89, 7.71], [4.38, 9.99, 6.98], [6.33, 0.7, 8.75], [8.8, 5.83, 10.81], [7.02, 9.49, 3.01], [6.6, 2.34, 6.31], [3.15, 4.28, 8.45], [3.63, 2.88, 5.79], [0.18, 5.93, 7.05], [3.42, 1.03, 1.45], [1.11, 9.31, 1.64], [5.47, 7.01, 2.33], [0.06, 8.92, 7.0], [4.79, 4.89, 4.11], [9.38, 7.9, 2.0], [0.61, 1.82, 0.21], [6.57, 5.39, 6.3], [10.95, 10.24, 9.99], [4.91, 2.74, 10.47]], "Y": [[9.19, 0.51, 5.32], [10.07, 3.04, 8.7], [8.25, 0.25, 0.81], [0.27, 3.36, 5.51], [0.94, 5.29, 10.23], [4.57, 9.81, 10.09], [5.4, 6.01, 10.06], [2.75, 7.76, 7.98], [8.67, 7.94, 5.42], [2.2, 0.17, 4.48], [5.95, 1.74, 3.22], [8.13, 4.96, 3.18]]}}, "density": {"method": "The volume that VASP's r²SCAN+rVV10 gave after the learned potential's quench.", "known_error": "It was 4% from the measured density (root mean square) in 45 oxide glasses and dense films.", "g_per_cm3": 3.31}, "thermal_conductivity": {"method": "Calculated by the harmonic theory of Allen and Feldman, in r²SCAN+rVV10 without spin, by our plane-wave PAW DFT code. That relaxed the cell's atoms again at its volume, to 0.003 eV/Å, and found its force constants by perturbation theory, at 500 eV and Γ. They were interpolated to 4×4×4 wavevectors, with the long-ranged forces of the Born charges. A mode's diffusivity sums its couplings to the others by the heat flux, and we gave that sum's delta function a Gaussian's standard deviation of 1.4 meV, which is four spacings of the lower half of the modes. The modes have Bose–Einstein statistics, and the structure is frozen at every temperature. Anharmonicity, the long free paths of sound waves, any electrons' heat and a film's interfaces are left out.", "known_error": "It usually reads low, and it failed its check on films. For about 55 bulk oxide glasses at room temperature, it gave a median 0.8 of the measured value, and 0.65 to 1.1 for eight in ten. About a quarter of those were measured as diffusivities, which we multiplied by our own heat capacities. For 19 oxide and nitride films the median was 0.8 too, but that range was 0.5 to 1.6, and it predicted the changes between one laboratory's films no better than assuming none. In–Zn and In–Ga–Zn oxides read 0.45 to 0.75, and no oxide of Hf or Zr could be checked. Other temperatures are nearly unchecked, and the cold values can be much lower still, as Si₃N₄'s was at 100 K.", "cautions": ["Some of these results are doubtful; see the notes after them."], "at_300_k_w_per_m_k": 0.725, "along_x_y_and_z_at_300_k_w_per_m_k": [0.705, 0.749, 0.722], "by_temperature_w_per_m_k": {"100 K": 0.392, "150 K": 0.523, "200 K": 0.613, "250 K": 0.677, "300 K": 0.725, "400 K": 0.791, "500 K": 0.833, "600 K": 0.86}, "notes_on_the_results": {"cautions": ["In this cell, some interpolated modes away from Γ are imaginary, and are left out."]}}, "dielectric_response": {"method": "Perturbation theory in r²SCAN+rVV10 by our DFT code, on a shifted 2×2×2 mesh, with the ions' part from the harmonic modes at Γ. One soft mode can dominate that part in a cell.", "known_error": "These weren't themselves checked against measurements. In 356 oxide cells both constants were a median 2% above those of a method in VASP, whose static constant erred by about 25% against measured oxides. That one was 1.6 to 1.8 times too high for five of nine films with much La or Zr, and only 0.4 to 0.6 of the four highest measured constants, those of Nb₂O₅, SrTa₂O₆, LaLuO₃ and a bismuth borate.", "electronic_dielectric_constant": 2.73, "static_dielectric_constant": 8.73, "mean_born_charges_e": {"O": -1.84, "Si": 3.21, "Y": 3.61}}, "run_times": ["r²SCAN+rVV10 relaxation, perturbation theory with a field and Allen–Feldman sums in our DFT code (96 atoms): 418 s on 16 vCPUs (AMD EPYC)."]}